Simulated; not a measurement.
{"formula": "Ca2FeNi3P4", "space_group": "P-4m2", "property": "Bader charges", "method": {"name": "r²SCAN, with Bader's analysis of the density", "program": "our DFT code", "known_error": "In our tests on over 100 crystals, our DFT code's and VASP's mean charges of an element differed by 0.01 e in the median, and by about 0.3 e at most, in perchlorates, where our DFT code's match a calculation with all the electrons."}, "notes": ["Sites are numbered by element in the order of the structure's list, and are given only where an element's atoms differ by 0.05 e or more.", "A Bader charge is not an oxidation state: in a salt it's usually smaller, and in an alloy it also counts how the atoms share the space.", "Our own script averages the atoms' charges, and gives any maximum of the density on a bond between two like atoms of a non-metal or metalloid to those atoms.", "Electrons between the atoms, as in an electride, count as an atom's unless the density has a maximum there.", "The remaining notes are on the crystal's structure and ground state.", "r²SCAN puts the magnetic metals Cr, Fe and Co too low in energy beside many of their compounds, so one that has been made can seem unstable, most of all where that element is among its competing phases.", "r²SCAN can give a metal moments that are too large, or that the real one lacks, and can choose the wrong order."], "values": {"mean_charges_e": {"Ca": 1.39, "Fe": 0.51, "Ni": -0.07, "P": -0.77}, "charges_of_unlike_sites_e": {"Ni1": -0.02, "Ni2": -0.1, "P1": -0.48, "P2": -0.48, "P3": -1.05}, "mean_basin_volumes_Å3": {"Ca": 12.2, "Fe": 11.9, "Ni": 12.5, "P": 18.0}}, "structure": {"cell": {"a": 3.95, "c": 9.335}, "sites": [["Ca", "2g", 0, 0.5, 0.2571], ["Fe", "1a", 0, 0, 0], ["Ni", "1b", 0.5, 0.5, 0], ["Ni", "2g", 0, 0.5, 0.6157], ["P", "1c", 0.5, 0.5, 0.5], ["P", "1d", 0, 0, 0.5], ["P", "2g", 0, 0.5, 0.8665]], "relaxed_in": "r²SCAN", "starting_structure": "a calculated one from the Alexandria database"}, "ground_state": {"method": "r²SCAN", "program": "our DFT code", "energy_above_hull_meV_per_atom": 39, "magnetic_order": "antiferromagnetic"}, "run_times": {"this_property": ["Our DFT code, r²SCAN single point with Bader charges (20 atoms, 400 k-points, spin-polarised): 1.7 min on 16 vCPUs (AMD EPYC)."]}}